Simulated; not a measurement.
{"formula": "TeO2", "space_group": "Pbca", "property": "Bader charges", "method": {"name": "r²SCAN+rVV10, with Bader's analysis of the density", "program": "our DFT code", "known_error": "In our tests on over 100 crystals, our DFT code's and VASP's mean charges of an element differed by 0.01 e in the median, and by about 0.3 e at most, in perchlorates, where our DFT code's match a calculation with all the electrons."}, "notes": ["A Bader charge is not an oxidation state: in a salt it's usually smaller, and in an alloy it also counts how the atoms share the space.", "Our own script averages the atoms' charges, and gives any maximum of the density on a bond between two like atoms of a non-metal or metalloid to those atoms.", "The values leave out spin–orbit coupling.", "The remaining notes are on the crystal's structure and ground state.", "A real form can lie above another if it is made at high pressure or temperature. DFT can also misrank two forms, as r²SCAN puts rutile above anatase, and hcp Co above bcc.", "The gap in r²SCAN+rVV10 is typically 20 to 30% too narrow, by our tests."], "values": {"mean_charges_e": {"Te": 2.46, "O": -1.23}, "mean_basin_volumes_Å3": {"Te": 16.7, "O": 14.5}}, "structure": {"cell": {"a": 5.358, "b": 5.611, "c": 12.159}, "sites": [["Te", "8c", 0.0205, 0.123, 0.1177], ["O", "8c", 0.139, 0.1697, 0.9715], ["O", "8c", 0.2137, 0.0808, 0.6666]], "relaxed_in": "r²SCAN+rVV10", "starting_structure": "a measured one from the Crystallography Open Database"}, "ground_state": {"method": "r²SCAN+rVV10", "program": "our DFT code", "energy_above_hull_meV_per_atom": 7, "magnetic_order": "none"}, "notes_on_the_results": {"notes": ["The remaining notes are on the crystal's structure and ground state.", "The crystal lies 7 meV per atom above another structure of this formula, a measured one (COD 1530871) in space group P4_32_12, whose strongest bonds, judged by their lengths, form a three-dimensional network."]}, "run_times": {"this_property": ["Our DFT code, r²SCAN+rVV10 single point with Bader charges (24 atoms, 100 k-points): 10 s on 16 vCPUs (AMD EPYC)."]}}